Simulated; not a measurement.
{"formula": "Gd2NiO4", "space_group": "I4/mmm", "property": "surface energy and band edges", "of": {"face": "(1 1 0)", "termination": "half a plane of O, with Gd2NiO2 at 1.34 Å beneath it as cut"}, "method": {"name": "r²SCAN+U (U = 2.4 eV on Ni) on a slab, with HSE06 for the band edges that are marked so", "program": "dft", "known_error": "Magnets with a gap are untested, and on ten faces of other crystals ionisation energies were on average 0.8 eV too low in r²SCAN and 0.4 eV off in HSE06, and up to 1.7 and 1.1 too low. No slab in those tests had a U."}, "notes": ["The slab was started in the crystal's magnetic order, and no other was tried at the face.", "The moments are sizes, for each element's outermost atoms, however deep those lie. Each is within a sphere whose radius is about 0.4 of its atom's shortest bond, so a change in that bond at the face changes the value by that alone.", "The cut leaves half of one plane on each side, and a face that ends in a whole plane can have very different values.", "The cut breaks 25.0 Gd–O (2.49 to 2.74 Å) and 6.2 Ni–O (1.90 Å) bonds per nm², for the two new faces together.", "With a U, the d or f electrons at a face may have several states, and no other was sought.", "The slab is bare and stoichiometric. A learned potential (PET-OMat, with Tb for Gd) chose its cut and starting positions, from which r²SCAN+U relaxed it, with its middle held. A reconstruction may have been missed.", "The remaining notes are on the crystal's structure and ground state.", "In our tests on oxides, the gap in r²SCAN with a U missed measured ones by 0.5 eV on average, and was about as often too wide as too narrow.", "r²SCAN+U can choose the wrong magnetic order, or give one to a crystal that really has none."], "caution": "Some of these results are doubtful; see the notes after them.", "values": {"surface_energy_J_per_m2": null, "ionisation_energy_eV": 4.98, "electron_affinity_eV": 3.2, "ionisation_energy_hse06_eV": 5.59, "electron_affinity_hse06_eV": 2.87, "gap_at_face_eV": 1.78, "tensile_surface_stress_averaged_over_directions_N_per_m": -0.4, "outer_atoms_move_out_from_slab_middle_A": {"O": -0.26}, "moment_within_spheres_of_topmost_atoms_μB": {"Gd": 6.82, "Ni": 1.57}, "their_moment_within_spheres_in_the_crystal_μB": {"Gd": 6.83, "Ni": 1.58}}, "structure": {"cell": {"a": 3.799, "c": 11.915}, "sites": [["Gd", "4e", 0, 0, 0.3645], ["Ni", "2a", 0, 0, 0], ["O", "4c", 0, 0.5, 0], ["O", "4e", 0, 0, 0.1804]], "relaxed_in": "r²SCAN+U (U = 2.4 eV on Ni)", "starting_structure": "a calculated one from the Alexandria database", "slab": {"atoms": 42, "thickness_A": 16.1, "surface_cell": {"a": 5.37, "b": 6.54, "gamma": 114.3}}}, "ground_state": {"method": "r²SCAN+U", "program": "dft", "energy_above_hull_meV_per_atom": 144, "magnetic_order": "antiferromagnetic"}, "notes_on_the_results": {"notes": ["Relaxed in a learned potential, the crystal would itself distort in this face's cell. That may have lowered the surface energy by up to 0.63 J/m², so it isn't given as a value. The slab's free planes may have distorted too, so its other values are less sure.", "The remaining notes are on the crystal's structure and ground state.", "Another structure of this formula, one built by analogy in space group Cmce, lies 51 meV per atom below the crystal."]}, "run_times": {"this_property": ["The learned potential PET-OMat, first guess at the structure, which DFT may not use (14 atoms): 10 s on 4 vCPUs (AMD EPYC).", "The learned potential PET-OMat, screening and relaxations of candidate slabs, 4 runs: from 74 s (at most 96 atoms, 1 face) to 8.4 min (at most 179 atoms, 4 faces) on 16 vCPUs, summing to 17 min.", "r²SCAN+U single point, 8 runs (spin-polarised, cell with vacuum): from 30 s (42 atoms, 4 k-points) to 4.2 min (70 atoms, 12 k-points) on 16 vCPUs, summing to 13 min.", "r²SCAN+U single point, 5 runs (spin-polarised): from 10 s (14 atoms, 81 k-points) to 69 s (28 atoms, 9 k-points, cell with vacuum) on 4 vCPUs, summing to 2.8 min.", "r²SCAN+U relaxation in a fixed cell, 4 runs (spin-polarised, cell with vacuum): from 59 s (42 atoms, 9 k-points, 7 steps) to 6.0 min (70 atoms, 9 k-points, 7 steps) on 16 vCPUs (Intel Xeon), summing to 12 min.", "r²SCAN+U relaxation in a fixed cell, 2 runs (spin-polarised, cell with vacuum, 6 steps): 5 s (28 atoms, 9 k-points) and 7 s (56 atoms, 6 k-points) on one H100 GPU.", "r²SCAN+U single point with band energies, 3 runs (spin-polarised, cell with vacuum): from 3.1 min (42 atoms, 16 k-points, bands at 26 k-points) to 5.2 min (70 atoms, 12 k-points, bands at 20 k-points) on 16 vCPUs (Intel Xeon), summing to 13 min.", "r²SCAN+U single point with band energies (14 atoms, 36 k-points, bands at 1 k-point, spin-polarised): 9 s on 4 vCPUs (Intel Xeon 6975P-C).", "HSE06 single point with band energies (14 atoms, 36 k-points, bands at 3 k-points, spin-polarised): 20 s on 16 vCPUs (AMD EPYC).", "HSE06 single point, 3 runs (spin-polarised, cell with vacuum): from 1.7 min (28 atoms, 9 k-points) to 6.8 min (42 atoms, 4 k-points) on 16 vCPUs, summing to 13 min.", "Together these used 18 vCPU-hours and 12 s of an H100.", "These runs were for 3 cuts of its faces together."]}}